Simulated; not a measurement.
{"formula": "RaHCl", "space_group": "P4/nmm", "property": "refractive index and optical absorption", "method": {"name": "r²SCAN+rVV10 by independent particles, moved to HSE06's gap, without excitons, local fields, phonons or spin–orbit coupling", "program": "dft", "known_error": "In our tests on 54 crystals with direct gaps over 1.2 eV, it missed the refractive index measured below the gap by 3% on average, while Abbe numbers were about a quarter too high, and absorption near the edge was often only half the measured."}, "notes": ["The onsets rest on HSE06's gap, which is too narrow in such halides, and leave out excitons, which lower a real edge and so take back part of that error. In our tests on five, that gap lay from 1.5 eV under the measured edge of absorption to 0.3 above it.", "The remaining notes are on the crystal's structure and ground state.", "Nearly all the compounds of Ra from which the hull is built are copies of like elements' compounds, so a missing competing phase is likelier than usual.", "The gap in r²SCAN+rVV10 is typically 20 to 30% too narrow, by our tests."], "values": {"refractive_index_at_long_wavelengths": 1.84, "electronic_permittivity": 3.38, "refractive_index_at_589_nm": 1.87, "birefringence_at_long_wavelengths": 0.006, "birefringence_at_589_nm": 0.005, "abbe_number": 35, "onset_of_direct_absorption_at_1_per_μm_eV": 5.19, "onset_above_band_gap_eV": 0.57, "onset_of_direct_absorption_at_10_per_μm_eV": 5.84, "direct_absorption_at_589_nm_per_μm": 0, "efficiency_of_an_ideal_solar_cell_0.5_μm_thick_by_direct_absorption_percent": 0.0}, "structure": {"origin_choice": 2, "cell": {"a": 4.526, "c": 7.327}, "sites": [["Ra", "2c", 0.25, 0.25, 0.2089], ["H", "2a", 0.75, 0.25, 0], ["Cl", "2c", 0.25, 0.25, 0.6563]], "relaxed_in": "r²SCAN+rVV10", "starting_structure": "a guess, made by putting other elements into another crystal's structure, with its cell estimated from like compounds, by learned potentials and a fit to DFT's volumes"}, "ground_state": {"method": "r²SCAN+rVV10", "program": "dft", "energy_above_hull_meV_per_atom": 0, "magnetic_order": "none"}, "notes_on_the_results": {"notes": ["Every transition is moved up by 0.77 eV, which makes the least direct gap 4.67 eV, as in HSE06. The band gap in HSE06 is 4.62 eV, and without phonons nothing is absorbed between the two.", "The transition across r²SCAN+rVV10's least direct gap, at Z, is forbidden or nearly so: its Kane energy 2|p|²/m is under 0.01 eV. The first transition at that point whose mean Kane energy is 1 eV or more lies 0.48 eV higher.", "Direct absorption that is under 1 per μm, but can still matter in a thick piece, begins at the least direct gap of 4.67 eV.", "Some polarisation reaches 1 per μm at 5.15 eV, and at 5.66 eV all of them do, a spread of 0.50 eV. By axis, it is first reached at 5.66 eV across c and 5.15 eV along c.", "Up to 12 eV, the mean ε₂, smoothed by 0.1 eV, has peaks of 4.2 at 6.6 eV, 5.7 at 8.8 eV, 4.0 at 9.9 eV and 4.2 at 10.8 eV."]}, "run_times": {"this_property": ["HSE06 single point with band energies (6 atoms, 32 k-points, bands at 2 k-points): 8 s on 16 vCPUs (Intel Xeon).", "r²SCAN+rVV10 single point with independent-particle optics, 2 runs (6 atoms, 108 k-points): 25 s (1 k-point for the optics, 25 empty bands) and 49 s (38 empty bands, k·p interpolation between the k-points) on 4 vCPUs.", "Together these used 7.1 vCPU-minutes."]}}